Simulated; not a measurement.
{"formula": "K3Lu(PO4)2", "space_group": "P-3", "property": "vacancy", "of": {"defect": "Lu vacancy", "charge": 0}, "method": {"name": "r²SCAN supercell, relaxed in a fixed cell", "program": "dft", "known_error": "In 25 pure metals the vacancy's energy was 0.3 eV from the measured one on average and up to 1.1 eV off, and five vacancies other than O's in compounds with a gap were 0.2 to 1.1 eV too low; no alloy or metallic compound was checked, and of magnetic compounds only two oxides, whose O vacancies were 0.3 and 0.9 eV too high."}, "notes": ["Only the neutral defect was calculated, though in a crystal with a gap a charged one may cost less.", "An element's sites are numbered in the order in which the structure lists them.", "The remaining notes are on the crystal's structure and ground state.", "The gap in r²SCAN is typically 20 to 30% too narrow, by our tests."], "structure": {"cell": {"a": 9.627, "c": 7.666}, "sites": [["K", "1a", 0, 0, 0], ["K", "2d", "1/3", "2/3", 0.0094], ["K", "6g", 0.0016, 0.3345, 0.2516], ["Lu", "1b", 0, 0, 0.5], ["Lu", "2d", "1/3", "2/3", 0.535], ["P", "6g", 0.0128, 0.6723, 0.2662], ["O", "6g", 0.0085, 0.1867, 0.6693], ["O", "6g", 0.0719, 0.7021, 0.0796], ["O", "6g", 0.1396, 0.6624, 0.3835], ["O", "6g", 0.1498, 0.4853, 0.713]], "relaxed_in": "r²SCAN", "starting_structure": "a measured one from the Crystallography Open Database"}, "values": {"formation_energy_with_its_atom_put_in_its_element_eV": null, "element_as": null, "change_of_net_moment_muB": null}, "ground_state": {"method": "r²SCAN", "program": "dft", "energy_above_hull_meV_per_atom": 0, "magnetic_order": "none"}, "notes_on_the_results": {"notes": ["Its energy isn't settled. Of the 87 atoms over 5.5 Å away, it moves 9 by more than the 0.5 Å that is allowed. The largest such move is O's 0.67 Å, so the supercell may be too small for it, or the crystal unstable. In a supercell of 126 atoms that repeats every 12.3 Å, the calculation gave 14.59 eV for the vacancy on Lu1, against hcp Lu (space group P6_3/mmc, ferromagnetic in r²SCAN, unlike the real metal; the moments lower that metal by about 25 meV per Lu atom). The cell's net moment changed by 3.00 μB. A lone vacancy's energy in this crystal may be very different, so nothing here counts as a value. A learned potential (PET-OMat) gave DFT its first guess. Nine further starting structures for DFT had a new bond between two of the vacancy's anions, or one anion moved into the empty site. One of the first kind gave the lowest form, though those anions moved apart again."]}, "run_times": {"this_property": ["The learned potential PET-OMat, relaxations of a supercell with a vacancy (125 atoms, 2 defect positions): 7.0 min on 16 vCPUs (AMD EPYC).", "r²SCAN relaxation in a fixed cell, 29 runs (4 k-points): from 28 s (125 atoms, 9 steps) to 10 min (125 atoms, spin-polarised, 13 steps) on 16 vCPUs, summing to 2.2 h.", "r²SCAN single point, 59 runs: from 24 s (125 atoms, 4 k-points, spin-polarised) to 15 min (125 atoms, 3×3×3 k-mesh, spin-polarised) on 16 vCPUs, summing to 2.2 h.", "r²SCAN single point (42 atoms, 12 k-points): 25 s on 4 vCPUs (Intel Xeon).", "Together these used 72 vCPU-hours.", "Its runs, timed or not, include those on the perfect crystal, but not any shared ones behind its element's energy."]}}